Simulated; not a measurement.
{"formula": "C18H17ClN2O2", "space_group": "P-1", "property": "refractive index and optical absorption", "method": {"name": "r²SCAN+rVV10 by independent particles, moved to HSE06's gap, without excitons, local fields, phonons or spin–orbit coupling", "program": "dft", "known_error": "In our tests on three crystals of molecules or rare-gas atoms the refractive index was 6 to 9% too high, partly because their relaxed cells are denser than the measured ones."}, "notes": ["Local fields, which are strong in a molecule or a molecular ion, would lower the index most along its bonds, and can halve the birefringence, though they hardly changed a carbonate's.", "The onsets rest on HSE06's gap, which is too narrow in such crystals, and leave out excitons, which lower a real edge and so take back much of that error, or reverse it. In our two tests, that gap lay 0.3 and 0.4 eV above the measured edge of absorption.", "Coordinates of k are in the reciprocal axes of the conventional cell."], "caution": "The crystal's structure or ground state is in some doubt; see the notes after the results.", "structure": {"cell": {"a": 7.471, "b": 9.795, "c": 11.085, "alpha": 109.17, "beta": 99.77, "gamma": 96.19}, "sites": [["C", "2i", 0.0859, 0.3281, 0.4813], ["C", "2i", 0.0978, 0.3482, 0.2654], ["C", "2i", 0.1201, 1.0241, 0.374], ["C", "2i", 0.1203, 0.116, 0.2986], ["C", "2i", 0.1393, 0.8791, 0.3213], ["C", "2i", 0.1337, 0.0511, 0.1664], ["C", "2i", 0.1591, 0.8168, 0.1922], ["C", "2i", 0.1531, 0.9066, 0.1161], ["C", "2i", 0.1876, 0.6673, 0.1427], ["C", "2i", 0.2841, 0.3924, 0.891], ["C", "2i", 0.3115, 0.2451, 0.8857], ["C", "2i", 0.3588, 0.9323, 0.8484], ["C", "2i", 0.3483, 0.1505, 0.778], ["C", "2i", 0.377, 0.7866, 0.8207], ["C", "2i", 0.3719, 0.9998, 0.7559], ["C", "2i", 0.4083, 0.7039, 0.6996], ["C", "2i", 0.4052, 0.9173, 0.6349], ["C", "2i", 0.4221, 0.7716, 0.6087], ["H", "2i", -0.0221, 0.3051, 0.1836], ["H", "2i", 0.0598, 0.6876, 0.5132], ["H", "2i", 0.139, 0.4453, 0.5151], ["H", "2i", 0.1053, 0.067, 0.4743], ["H", "2i", 0.084, 0.4585, 0.3235], ["H", "2i", 0.1395, 0.8116, 0.3817], ["H", "2i", 0.1296, 0.1158, 0.1038], ["H", "2i", 0.1641, 0.2856, 0.5487], ["H", "2i", 0.1844, 0.6032, 0.2065], ["H", "2i", 0.1643, 0.86, 0.0151], ["H", "2i", 0.2223, 0.3554, 0.2265], ["H", "2i", 0.2982, 0.2173, 0.971], ["H", "2i", 0.3335, 0.9949, 0.9426], ["H", "2i", 0.3628, 0.7328, 0.8909], ["H", "2i", 0.3607, 0.1898, 0.6981], ["H", "2i", 0.4191, 0.5894, 0.6774], ["H", "2i", 0.415, 0.9671, 0.5618], ["O", "2i", 0.2492, 0.4651, 1.0103], ["O", "2i", 0.2889, 0.4434, 0.8055], ["N", "2i", 0.1094, 0.2606, 0.3489], ["N", "2i", 0.2206, 0.6107, 0.0281], ["Cl", "2i", 0.4561, 0.6707, 0.4551]], "relaxed_in": "r²SCAN+rVV10", "starting_structure": "a measured one from the Crystallography Open Database"}, "values": {"refractive_index_at_long_wavelengths": 1.95, "electronic_permittivity": 3.79, "refractive_index_at_589_nm": 2.17, "refractive_index_at_589_nm_by_polarisation": {"at 25° from a": 1.58, "at 18° from c": 1.91, "at 37° from b": 2.82}, "birefringence_at_long_wavelengths": 0.818, "birefringence_at_589_nm": 1.239, "abbe_number": null, "onset_of_direct_absorption_at_1_per_μm_eV": 2.6, "onset_above_band_gap_eV": 0.03, "onset_of_direct_absorption_at_10_per_μm_eV": 2.6, "direct_absorption_at_589_nm_per_μm": 0, "efficiency_of_an_ideal_solar_cell_0.5_μm_thick_by_direct_absorption_percent": 7.7}, "ground_state": {"method": "r²SCAN+rVV10", "program": "dft", "energy_above_hull_meV_per_atom": 272, "magnetic_order": "none"}, "notes_on_the_results": {"notes": ["Every transition is moved up by 0.69 eV, which makes the least direct gap 2.60 eV, as in HSE06. The band gap in HSE06 is 2.57 eV, and without phonons nothing is absorbed between the two.", "The transition across r²SCAN+rVV10's least direct gap, at a point near k = (0.2, 0.11, −0.19), is weak: its Kane energy 2|p|²/m is 0.28 eV, as a mean over polarisations. The first transition at that point whose mean Kane energy is 1 eV or more lies 1.26 eV higher. But absorption is strong just above that gap, so the transition across the least direct gap doesn't describe the edge.", "Some polarisation reaches 1 per μm at 2.60 eV, and each has done so by 3.53 eV. But they don't all reach it at once until 3.73 eV.", "Up to 10 eV, the mean ε₂, smoothed by 0.1 eV, has 6 peaks, of which the lowest in energy and the most prominent are 4.4 at 2.7 eV, 5.3 at 3.7 eV, 2.4 at 4.4 eV and 2.0 at 5.7 eV.", "The mean index rises by 0.8154 from 656 to 486 nm, for an Abbe number of 1.4, which doesn't count, since the crystal absorbs at or near those wavelengths.", "Sunlight (AM1.5G) offers 5.4 mA/cm² above the band gap of 2.57 eV, of which a film 500 nm thick on a mirror, with no reflection at its front, absorbs 3.7. With only the radiative loss of a perfect absorber with that gap, a film's efficiency would be 7.7%.", "The remaining notes are on the crystal's structure and ground state.", "Its volume ends 8% smaller and its cell's a ends 8% shorter than in the measured structure from which it began. The calculation leaves out thermal and zero-point expansion.", "In our tests on crystals of molecules, so narrow a gap in r²SCAN+rVV10 was typically 25 to 40% narrower than HSE06's, which may itself be too narrow."]}, "run_times": {"this_property": ["HSE06 single point with band energies (80 atoms, 12 k-points, bands at 8 k-points): 1.7 min on 32 vCPUs (Intel Xeon).", "r²SCAN+rVV10 single point with independent-particle optics (80 atoms, 30 k-points, 303 bands, k·p interpolation between the k-points): 97 s on 16 vCPUs (Intel Xeon).", "r²SCAN+rVV10 single point with independent-particle optics (80 atoms, 30 k-points, 1 k-point for the optics, 102 empty bands): 44 s on 16 vCPUs (AMD EPYC).", "Together these used 92 vCPU-minutes."]}}